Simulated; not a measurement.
{"formula": "ZrC", "space_group": "Fm-3m", "property": "relaxed structure and ground state", "method": {"name": "PBE0", "program": "dft", "in_general": "The crystal is relaxed with density functional theory in a plane-wave PAW code, using PBE0, a hybrid functional with a quarter of exact exchange, with spin. DFT starts from a learned potential's guess (PET-MAD or PET-OMat) where that lies near the starting structure, and from the starting structure too where the guess goes far. A few collinear magnetic orders are tried wherever a moment survives, and the relaxation keeps the starting symmetry unless such an order lowers it. All this is at 0 K, for perfectly ordered crystals, without zero-point energy, spin–orbit coupling, a Hubbard U or long-range dispersion forces. Here r²SCAN relaxes each crystal first and searches its magnetic orders. PBE0 then relaxes it again on a coarser k-mesh, and its energy is corrected to the usual mesh by the change that r²SCAN shows between the two. In HSE06, where we tested it, that leaves an error of about 2 meV per atom in an insulator, and up to 20 in a metal. Where both functionals give a crystal no moments and a gap of over 0.15 eV, and r²SCAN shows that the coarser mesh displaces its structure, that is corrected in the same way."}, "notes": ["PBE0 began from r²SCAN's result, and ran on a coarser k-mesh. Its energy is corrected to the usual mesh by the change that r²SCAN shows between the two, which in a metal leaves it uncertain by 5 to 20 meV per atom."], "values": {"volume_Å3_per_atom": 12.91, "density_g_per_cm3": 6.64, "formation_energy_eV_per_atom": -0.982, "band_gap_eV": 0.0, "magnetic_order": "none"}, "structure": {"cell": {"a": 4.692}, "sites": [["Zr", "4a", 0, 0, 0], ["C", "4b", 0.5, 0.5, 0.5]], "relaxed_in": "PBE0", "starting_structure": "a measured one from the Crystallography Open Database", "before_relaxation": {"space_group": "Fm-3m", "cell": {"a": 4.7}, "sites": [["Zr", "4a", 0, 0, 0], ["C", "4b", 0.5, 0.5, 0.5]]}}, "measured": ["Measured at 298 K: a = 4.700 Å (Journal of Solid State Chemistry, 2012; COD 1562921). The relaxed volume is 0.5% smaller."], "notes_on_the_results": {"notes": ["Relaxed ZrC: space group Fm-3m, 2 atoms in the primitive cell, 12.91 Å³ per atom, 6.64 g/cm³", "Neighbours: Zr has 6 C at 2.35 Å and 12 Zr at 3.32 Å [ZrC₆ octahedron]. C has 6 Zr at 2.35 Å.", "Formation energy: −0.982 eV per atom, from hcp Zr (space group P6_3/mmc) and graphite (space group P6_3/mmc).", "Magnetism: no moments. No lower state with moments came from a search in r²SCAN.", "r²SCAN had relaxed the crystal to 13.07 Å³ per atom.", "Band gap (PBE0): none, so it is a metal."]}, "run_times": {"this_calculation": ["r²SCAN single point, 6 runs (2 atoms): from 1 s (2,000 k-points, light settings) to 3 s (20×20×20 k-mesh) on 4 vCPUs (Intel Xeon), summing to 12 s.", "r²SCAN relaxation, 2 runs (2 atoms, 4 steps): 6 s (15×15×15 k-mesh) and 6 s (20×20×20 k-mesh) on 4 vCPUs (Intel Xeon).", "PBE0 relaxation (2 atoms, 12×12×12 k-mesh, 4 steps): 71 s on 16 vCPUs (Intel Xeon).", "Together these used 21 vCPU-minutes."]}}